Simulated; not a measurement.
{"formula": "LaScNi2P2", "space_group": "P-3m1", "property": "relaxed structure and formation energy", "method": {"name": "r²SCAN", "program": "dft", "known_error": "On compounds other than oxides and halides in our tests, it missed measured formation enthalpies by 0.06 eV per atom and volumes by 1.6% on average. Its competing phases and elements may have used any of our builds. Put on one zero, their energies agreed within 0.13 meV per atom in nine of ten, but about one magnetic run in fifty ended in another state."}, "notes": ["A learned potential took the relaxation's first steps, and DFT finished it. No distortion of lower symmetry was looked for, except any that an order of spins or orbitals brings, so the crystal may be unstable against one.", "The hull is built from a list of measured and predicted phases of these elements, in the same method. Most of those were relaxed by a learned potential and then loosely by DFT, which in a few left the potential's cell as it was.", "In our tests the cohesive energies of 22 transition metals missed by 0.4 eV per atom on average, and a compound carries its elements' errors in proportion.", "The states at the Fermi level are averaged over about 0.1 eV.", "Our list of phases has no other structure of this formula, so none was compared."], "structure": {"cell": {"a": 3.905, "c": 7.602}, "sites": [["La", "1a", 0, 0, 0], ["Sc", "1b", 0, 0, 0.5], ["Ni", "2d", "1/3", "2/3", 0.2813], ["P", "2d", "1/3", "2/3", 0.7218]], "relaxed_in": "r²SCAN", "before_relaxation": {"source": "a calculated one from the Alexandria database", "space_group": "P-3m1", "cell": {"a": 3.927, "c": 7.582}, "sites": [["La", "1a", 0, 0, 0], ["Sc", "1b", 0, 0, 0.5], ["Ni", "2d", "1/3", "2/3", 0.282], ["P", "2d", "1/3", "2/3", 0.7233]]}}, "values": {"formation_energy_eV_per_atom": -1.257, "energy_above_hull_meV_per_atom": 22, "cohesive_energy_eV_per_atom": 5.26, "band_gap_eV": 0.0, "states_at_fermi_level_per_eV_per_atom": 0.34, "unenhanced_sommerfeld_coefficient_mJ_per_K2_per_mol_of_atoms": 0.8, "density_g_per_cm3": 6.01, "volume_Å3_per_atom": 16.73, "magnetic_order": "none", "dimensions_of_bonding": 3, "is_polar": false, "nearest_neighbours_Å": {"Ni–P": 2.25, "Sc–Ni": 2.8, "La–P": 3.09}, "neighbours": {"La": "6 P at 3.09 Å, 6 Ni at 3.11 Å, 2 Sc at 3.80 Å and 6 La at 3.90 Å [LaP₆ octahedron, angles 78 to 102°]", "Sc": "6 Ni at 2.80 Å, 6 P at 2.82 Å and 2 La at 3.80 Å [ScP₆ octahedron]", "Ni": "3 P at 2.25 Å, 3 Sc at 2.80 Å and 3 La at 3.11 Å [NiP₃ trigonal plane]", "P": "3 Ni at 2.25 Å, 3 Sc at 2.82 Å and 3 La at 3.09 Å"}, "shortest_distances_of_other_pairs_Å": {"Sc–Sc": 3.9, "Ni–Ni": 3.9}, "lowest_mixture_of_other_formulas": [{"formula": "LaNiP", "space_group": "P6_3/mmc", "share_of_atoms": 0.5, "formation_energy_eV_per_atom": -1.277}, {"formula": "ScNiP", "space_group": "Pnma", "share_of_atoms": 0.5, "formation_energy_eV_per_atom": -1.281, "structure_is_from": "the Materials Project"}], "energy_above_that_mixture_meV_per_atom": 22}, "notes_on_the_results": {"notes": ["Through its 6 P, La shares faces with 2 Sc, edges with 6 La and 6 Ni, and corners with 12 Sc and 6 Ni. Through its 6 P, Sc shares faces with 2 La, edges with 6 Sc and 6 Ni, and corners with 12 La and 6 Ni. Through its 3 P, Ni shares edges with 3 La and 3 Sc, and corners with 3 La, 3 Sc and 6 Ni (Ni–P–Ni 120°).", "The formation energy is relative to double hcp La, hcp Sc (ferromagnetic in r²SCAN, unlike the real metal; the moments lower that metal by about 40 meV per Sc atom), ferromagnetic fcc Ni and black P (measured enthalpies usually start from red P or else from white P, which lies higher).", "No lower state came from starting with parallel spins."]}, "run_times": {"relaxation_and_ground_state": ["The learned potential PET-OMat, first guess at the structure, which DFT may not use (6 atoms): 9 s on 4 vCPUs (AMD EPYC).", "r²SCAN single point, 5 runs (6 atoms): from 7 s (405 k-points, light settings) to 14 s (1,125 k-points) on 4 vCPUs (AMD EPYC), summing to 51 s.", "r²SCAN relaxation (6 atoms, 450 k-points, 5 steps): 13 s on 4 vCPUs (AMD EPYC).", "r²SCAN single point with band energies (6 atoms, 500 k-points, bands at 292 k-points): 16 s on 4 vCPUs (AMD EPYC).", "Together these used 5.9 vCPU-minutes."]}}